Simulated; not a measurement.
{"formula": "MgNb2Rh3Bi3", "space_group": "Cc", "property": "elastic stiffness", "method": {"name": "r²SCAN, from the stresses under strains of about 1% with the atoms relaxed, at 0 K", "program": "dft", "known_error": "In our tests of r²SCAN on semiconductors and insulators without moments, the bulk modulus was typically 6% from the measured one (167 crystals), and the shear modulus 4%, mostly too high (57)."}, "notes": ["The constants are the independent ones, in Voigt's notation, with x along a and y in the plane of a and b.", "The first three moduli are a polycrystal's, as Hill's means of Reuss's and Voigt's bounds, and they give the sound speeds and the Debye temperature. The hydrostatic bulk modulus is a single crystal's, in the limit of zero pressure. The minimum conductivity is Cahill's estimate of what vibrations alone would carry in the same solid fully disordered, at high temperature, and isn't the crystal's.", "An elastically stable crystal can still have unstable vibrations.", "The values leave out spin–orbit coupling."], "caution": "The crystal's structure or ground state is in some doubt; see the notes after the results.", "structure": {"cell": {"a": 7.728, "b": 13.371, "c": 7.729, "beta": 109.62}, "sites": [["Mg", "4a", 0, 0.0861, 0], ["Nb", "4a", 0.002, 0.2513, 0.5087], ["Nb", "4a", 0.008, 0.4166, 0.0088], ["Rh", "4a", 0.3636, 0.405, 0.1158], ["Rh", "4a", 0.3729, 0.2395, 0.6406], ["Rh", "4a", 0.3988, 0.0838, 0.14], ["Bi", "4a", 0.2437, 0.0766, 0.7598], ["Bi", "4a", 0.2503, 0.2453, 0.2618], ["Bi", "4a", 0.2671, 0.4192, 0.7486]], "relaxed_in": "r²SCAN", "starting_structure": "a calculated one from the Open Quantum Materials Database"}, "values": {"bulk_modulus_GPa": 131, "shear_modulus_GPa": 51.3, "young_modulus_GPa": 136, "poisson_ratio": 0.33, "elastically_stable": true, "elastic_constants_GPa": {"C11": 202, "C12": 97.4, "C13": 94.1, "C22": 197, "C23": 98.8, "C33": 200, "C44": 50.1, "C55": 51.2, "C66": 52.4, "C15": 0.3, "C25": -0.4, "C35": -1.1, "C46": -1.4}, "density_g_per_cm3": 10.1, "hydrostatic_bulk_modulus_GPa": 131, "bulk_modulus_bounds_GPa": [131, 131], "shear_modulus_bounds_GPa": [51.3, 51.4], "universal_anisotropy_index": 0.01, "bulk_over_shear_modulus": 2.56, "young_moduli_along_x_y_z_GPa": [140, 132, 138], "linear_compressibilities_along_x_y_z_per_TPa": [2.55, 2.53, 2.54], "longitudinal_sound_speed_km_per_s": 4.44, "transverse_sound_speed_km_per_s": 2.25, "mean_sound_speed_km_per_s": 2.52, "debye_temperature_K": 273, "minimum_lattice_thermal_conductivity_W_per_m_K": 0.66}, "ground_state": {"method": "r²SCAN", "program": "dft", "energy_above_hull_meV_per_atom": 0, "magnetic_order": "none"}, "notes_on_the_results": {"notes": ["The remaining notes are on the crystal's structure and ground state.", "The ground state's band edges weren't searched for again with spin–orbit coupling, so its gap with that may be too wide.", "Spin–orbit coupling narrows the gap in r²SCAN little, if at all. In our tests on such compounds of Pb, Bi or Po, that gap was typically 20 to 30% narrower than HSE06's, which may itself be too wide."]}, "run_times": {"this_property": ["r²SCAN relaxation in a fixed cell for the elastic constants, 8 runs (18 atoms, 135 k-points): from 52 s to 97 s (both of those: 4 steps) on 16 vCPUs (AMD EPYC), summing to 10 min."]}}